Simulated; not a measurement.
{"formula": "Cu2FeGeS4", "space_group": "I-42m", "property": "vacancy", "of": {"defect": "S vacancy", "charge": 0}, "method": {"name": "r²SCAN supercell, relaxed in a fixed cell", "program": "dft", "known_error": "In 25 pure metals the vacancy's energy was 0.3 eV from the measured one on average and up to 1.1 eV off, and five vacancies other than O's in compounds with a gap were 0.2 to 1.1 eV too low; no alloy or metallic compound was checked, and of magnetic compounds only two oxides, whose O vacancies were 0.3 and 0.9 eV too high."}, "notes": ["It is in an antiferromagnetic supercell of 64 atoms that repeats every 10.6 Å.", "In the compound the chemical potential of S is at most its element's, and wherever it is lower, the vacancy costs less by as much.", "Only the neutral defect was calculated, though in a crystal with a gap a charged one may cost less.", "The remaining notes are on the crystal's structure and ground state.", "r²SCAN can choose the wrong magnetic order, or give one to a crystal that really has none."], "caution": "The crystal's structure or ground state is in some doubt; see the notes after the results.", "structure": {"cell": {"a": 5.313, "c": 10.437}, "sites": [["Cu", "4d", 0, 0.5, 0.25], ["Fe", "2a", 0, 0, 0], ["Ge", "2b", 0, 0, 0.5], ["S", "8i", 0.2452, 0.2452, 0.3741]], "relaxed_in": "r²SCAN", "starting_structure": "a measured one from the Crystallography Open Database"}, "values": {"formation_energy_with_its_atom_put_in_its_element_eV": 2.58, "the_same_with_no_atom_moved_eV": 3.42, "element_as": "orthorhombic S₈ (space group Fddd)", "change_of_net_moment_muB": 0.0}, "ground_state": {"method": "r²SCAN", "program": "dft", "energy_above_hull_meV_per_atom": 0, "magnetic_order": "antiferromagnetic"}, "notes_on_the_results": {"notes": ["A magnetic order or a slight distortion makes its S atoms unlike, and this is the cheapest that was calculated.", "Relaxing moves the nearest atoms: 1 Ge by 0.45 Å inwards; 2 Cu by 0.51 Å outwards; 1 Fe by 0.13 Å outwards. The distances that shorten by 0.4 Å or more, to under 3.6 Å, are 2 Cu–Fe from 3.72 to 3.30 Å and 2 Cu–Cu from 3.76 to 3.34 Å.", "The crystal's gap in r²SCAN is 0.78 eV, and the vacancy leaves no level deep in it, and no free electrons or holes. Its filled levels lie in the valence band or near it, so any electrons that it frees lie that low, which doesn't rule out a deep donor.", "A learned potential (PET-OMat) gave DFT its first guesses. It also pushed the atoms around this vacancy to look for other minima, and the lowest that it reached in that way led DFT to a higher form. From the undistorted crystal, DFT reached the same energy. Also relaxed: another S from its first guess, at the same energy (its largest move is Cu's 0.51 Å and its shortest new contact is Cu–Fe at 3.30 Å); S from a pushed guess, 0.35 eV higher (its largest move is Cu's 0.68 Å and its shortest new contact is Cu–Cu at 2.63 Å); another S from a pushed guess, 0.35 eV higher (its largest move is Cu's 0.68 Å and its shortest new contact is Cu–Cu at 2.63 Å).", "The remaining notes are on the crystal's structure and ground state.", "Without a U, the gap in r²SCAN of a compound with moments on an open d shell can be several times too narrow."]}, "run_times": {"this_property": ["The learned potential PET-OMat, relaxations of a supercell with a vacancy (63 atoms, 2 defect positions): 36 s on 16 vCPUs (AMD EPYC).", "r²SCAN relaxation in a fixed cell, 7 runs (3×3×3 k-mesh, spin-polarised): from 4.0 min (64 atoms, 4 steps) to 7.3 min (63 atoms, 8 steps) on 16 vCPUs (AMD EPYC), summing to 40 min.", "r²SCAN single point, 6 runs (spin-polarised): from 13 s (16 atoms, 108 k-points) to 4.7 min (63 atoms, 36 k-points) on 16 vCPUs (AMD EPYC), summing to 15 min.", "Together these used 15 vCPU-hours.", "Its runs, timed or not, include those on the perfect crystal, but not any shared ones behind its element's energy."]}}